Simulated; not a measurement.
{"formula": "Ca2AgRh3O8", "space_group": "R3m", "property": "refractive index and optical absorption", "method": {"name": "r²SCAN by independent particles, moved to HSE06's gap, without excitons, local fields, phonons or spin–orbit coupling", "program": "dft", "known_error": "We have no test on magnets, and in our tests on 54 other crystals with direct gaps over 1.2 eV, it missed the refractive index measured below the gap by 3% on average."}, "notes": ["The onsets share the error of HSE06's gap. In our one test on a magnet of a 4d or 5d metal HSE06's gap was about 2 eV wider than the measured one, and in 44 magnetic insulators of 3d metals it missed by 0.7 eV on average.", "The remaining notes are on the crystal's structure and ground state.", "r²SCAN can choose the wrong magnetic order, or give one to a crystal that really has none."], "caution": "Some of these results are doubtful; see the notes after them.", "values": {"refractive_index_at_long_wavelengths": 3.38, "electronic_permittivity": 11.4, "refractive_index_at_589_nm": 2.25, "refractive_index_at_589_nm_by_polarisation": {"across c": 1.9, "along c": 2.82}, "birefringence_at_long_wavelengths": 1.257, "birefringence_at_589_nm": 0.929, "abbe_number": null, "onset_of_direct_absorption_at_1_per_μm_eV": 0.85, "onset_above_band_gap_eV": 0.0, "onset_of_direct_absorption_at_10_per_μm_eV": 0.91, "direct_absorption_at_589_nm_per_μm": 5.1, "efficiency_of_an_ideal_solar_cell_0.5_μm_thick_by_direct_absorption_percent": 26.9}, "structure": {"cell": {"a": 6.262, "c": 15.953}, "sites": [["Ag", "3a", 0, 0, 0], ["Ca", "3a", 0, 0, 0.2499], ["Ca", "3a", 0, 0, 0.6308], ["Rh", "9b", 0.1672, 0.8328, 0.4618], ["O", "3a", 0, 0, 0.3968], ["O", "3a", 0, 0, 0.8591], ["O", "9b", 0.1495, 0.8505, 0.7327], ["O", "9b", 0.1855, 0.8145, 0.1951]], "relaxed_in": "r²SCAN", "starting_structure": "a calculated one from the Alexandria database"}, "ground_state": {"method": "r²SCAN", "program": "dft", "energy_above_hull_meV_per_atom": 69, "magnetic_order": "antiferromagnetic"}, "notes_on_the_results": {"notes": ["Every transition is moved up by 0.55 eV, which makes the least direct gap 0.85 eV, as in HSE06. That is also its band gap.", "The transition across r²SCAN's least direct gap is weak: its Kane energy 2|p|²/m is 0.04 eV, as a mean over polarisations (0.05 across c and 0.01 along c). No transition at that point up to 3.0 eV higher has a mean Kane energy of 1 eV. But absorption is strong just above that gap, so the transition across the least direct gap doesn't describe the edge.", "The polarisations' onsets lie close together: their spread, from where one reaches 1 per μm to where all do, is 0.04 eV.", "Up to 8 eV, the mean ε₂, smoothed, has peaks of 18 at 1.0 eV, 5.8 at 4.3 eV and 6.7 at 6.9 eV.", "Light of 589 nm lies above the direct gap, so the index there is the real part of a complex one, which we haven't tested and which can change fast with the wavelength. The mean index rises by 0.5881 from 656 to 486 nm, for an Abbe number of 2.1, which doesn't count, since the crystal absorbs at or near those wavelengths.", "Sunlight (AM1.5G) offers 52.4 mA/cm² above the band gap of 0.84 eV, of which a film 500 nm thick on a mirror, with no reflection at its front, absorbs 52.3. With only the radiative loss of a perfect absorber with that gap, a film's efficiency would be 26.9%. That is as uncertain as the absorption near the edge.", "The shift exceeds the gap that it corrects, so the strength of the absorption near the edge is uncertain. Where that absorption is strong, the index is uncertain too, even at long wavelengths. In a magnet one shift for all transitions is crude, and those within an ion's own shell, which colour many such crystals, are missing. Its magnetic order, with its orbitals, has less symmetry than the given structure, and so adds to any difference between polarisations. Domains, or warmth, would average that part out.", "The order of its spins splits polarisations that the given structure makes alike, so the spread of the onsets is unsure, and the birefringence may owe something to that order.", "HSE06 can hold up moments and open a false gap in a compound of a 4d or 5d metal that is really a metal, as many ruthenates and molybdates are.", "The remaining notes are on the crystal's structure and ground state.", "In its magnetic order, a distortion shifts atoms by up to 0.01 Å, which is averaged out in the structure that is given.", "Without a U, the gap in r²SCAN of a compound with moments on an open d shell can be several times too narrow.", "The ground state leaves out spin–orbit coupling, which is strong on Rh, and can change or remove the moments, and with them the order and any gap."]}, "run_times": {"this_property": ["HSE06 single point with band energies, 2 runs (28 atoms, 24 k-points, spin-polarised): 4.2 min (bands at 7 k-points) and 6.7 min (bands at 16 k-points) on 16 vCPUs (AMD EPYC).", "PBEsol+U single point, 6 runs (28 atoms, 9 k-points, spin-polarised): 16 to 23 s each on 4 vCPUs (AMD EPYC), summing to 2.0 min.", "PBEsol+U search for the lowest filling of the orbitals (28 atoms, 9 k-points, spin-polarised, light settings): 1.7 min on 4 vCPUs (AMD EPYC).", "HSE06 single point with band energies (28 atoms, 24 k-points, bands at 7 k-points, spin-polarised): 10 min on 16 vCPUs (AMD EPYC).", "r²SCAN single point with independent-particle optics, 2 runs (28 atoms, 108 k-points, spin-polarised): 2.8 min (1 k-point for the optics, 82 empty bands) and 48 min (130 empty bands) on 16 vCPUs (AMD EPYC).", "Together these used 19 vCPU-hours."]}}